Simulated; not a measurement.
{"formula": "TlPbAsF6", "space_group": "P3", "property": "effective masses", "method": {"name": "r²SCAN+rVV10 without spin–orbit coupling or phonons, as the bare bands' conductivity masses, averaged over each edge's carriers at 300 K", "program": "The DFT code and BoltzTraP2 26.3.1"}, "notes": ["A carrier's mass is the harmonic mean over directions.", "The distance to the next band is the least at one k-point, among the states within 0.1 eV of the edge.", "Spin–orbit coupling on its heavy atoms can change the masses markedly.", "Coordinates of k are in the reciprocal axes of the conventional cell.", "The remaining notes are on the crystal's structure and ground state.", "Without spin–orbit coupling, the gap in r²SCAN+rVV10 of a halide of Tl or Pb is typically about 10% too narrow.", "With spin–orbit coupling a gap in r²SCAN+rVV10 is usually too narrow, so it needn't be nearer the real one than the gap without."], "caution": "Some of these results are doubtful; see the notes after them.", "values": {"electron_mass_mₑ": 0.86, "electron_masses_by_direction_mₑ": {"in the ab plane": 15, "along c": 0.3}, "electron_density_of_states_mass_mₑ": 5.1, "effective_density_of_conduction_states_at_300_K_per_cm3": 2.8e+20, "conduction_bottom_at": "near k = (0.17, 0, 0.5)", "distance_to_the_next_conduction_band_eV": 1.5, "hole_mass_mₑ": 4.8, "hole_masses_by_direction_mₑ": {"in the ab plane": 6.9, "along c": 3.0}, "hole_density_of_states_mass_mₑ": 5.7, "effective_density_of_valence_states_at_300_K_per_cm3": 3.4e+20, "valence_top_at": "A", "distance_to_the_next_valence_band_eV": 0.24}, "structure": {"cell": {"a": 6.534, "c": 3.898}, "sites": [["Tl", "1a", 0, 0, 0], ["Pb", "1b", "1/3", "2/3", 0.4268], ["As", "1c", "2/3", "1/3", 0.6838], ["F", "3d", 0.0676, 0.4148, 0.8375], ["F", "3d", 0.4241, 0.2882, 0.4133]], "relaxed_in": "r²SCAN+rVV10", "starting_structure": "a calculated one from the Alexandria database"}, "ground_state": {"method": "r²SCAN+rVV10", "program": "dft", "energy_above_hull_meV_per_atom": 40, "magnetic_order": "none"}, "notes_on_the_results": {"notes": ["The conduction band comes within 0.02 eV of its bottom at A too."], "on_the_method": {"known_error": "We have no test on bands as narrow as its holes', whose masses depend strongly on the functional, and whose real carriers often hop as small polarons."}}, "run_times": {"this_property": ["r²SCAN+rVV10 single point with band energies, 2 runs (9 atoms, 72 k-points): 8 s (bands at 1 k-point) and 19 s (bands at 74 k-points) on 4 vCPUs (Intel Xeon).", "r²SCAN+rVV10 single point with band energies, 4 runs (9 atoms, 72 k-points): from 9 s (bands at 268 k-points) to 14 s (bands at 218 k-points) on 16 vCPUs (Intel Xeon), summing to 45 s.", "BoltzTraP2, band interpolation and Boltzmann transport (9 atoms, 3 bands, 532 irreducible k-points): 6 s on 4 vCPUs (AMD EPYC).", "Together these used 14 vCPU-minutes."]}}